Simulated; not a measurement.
{"material": "amorphous Ta₇₇Si₂₃ oxide", "nominal_atomic_percent": {"O": 70.46, "Si": 6.79, "Ta": 22.75}, "how_its_cells_were_made": "The learned potential PET-MAD-S 1.6 cooled 6 melts of about 99 atoms (starting temperature 4200 to 4400 K) at 92 to 98 K/ps, with its pressure corrected to DFT's, to 45% of their starting temperature, and then to 300 K in a few ps. VASP, in r²SCAN+rVV10 without spin, then relaxed each glass's atoms and volume at 0 K. Springs kept the hot anions from pairing. So fast a quench leaves more disorder than a real glass has, and the composition may really crystallise or unmix.", "cell": "Number 3 of 6. One cell's values scatter about the glass's.", "atoms_in_the_cell": {"O": 72, "Si": 6, "Ta": 24}, "structure": {"method": "A learned potential's quench, last relaxed in r²SCAN+rVV10 by our DFT code.", "cubic_cell_side_angstrom": 11.233, "positions_angstrom": {"O": [[1.82, 0.9, 7.95], [5.43, 1.61, 3.75], [4.34, 6.52, 9.25], [7.86, 10.73, 8.49], [9.53, 9.48, 3.78], [7.89, 1.05, 2.2], [0.86, 9.06, 3.25], [3.37, 8.85, 4.28], [8.08, 7.81, 10.88], [9.04, 4.48, 8.85], [4.89, 1.3, 8.51], [9.09, 7.31, 5.36], [6.74, 6.04, 1.5], [2.83, 10.68, 2.13], [8.81, 5.45, 11.15], [6.82, 9.98, 0.29], [7.56, 3.85, 4.37], [8.91, 0.95, 10.87], [0.19, 4.95, 0.69], [8.51, 1.09, 4.8], [6.31, 8.69, 8.95], [6.35, 0.97, 6.37], [0.36, 4.14, 7.19], [1.72, 3.89, 2.49], [9.47, 3.1, 0.92], [2.51, 6.34, 4.97], [7.05, 6.66, 6.84], [0.12, 7.17, 9.87], [7.26, 3.51, 10.47], [9.08, 4.98, 6.33], [2.16, 6.65, 2.31], [2.35, 5.87, 10.86], [11.11, 0.32, 3.54], [10.83, 2.25, 8.88], [9.61, 9.7, 10.24], [1.73, 8.51, 0.69], [0.07, 5.39, 4.75], [7.83, 8.34, 2.25], [2.58, 9.25, 8.1], [1.58, 9.99, 5.95], [4.33, 10.69, 6.47], [0.58, 11.01, 9.76], [6.84, 5.88, 9.3], [4.47, 8.4, 1.79], [8.87, 5.58, 2.92], [5.37, 11.03, 1.99], [2.41, 3.91, 5.1], [2.82, 1.65, 3.8], [10.45, 7.3, 1.34], [1.96, 3.47, 9.59], [4.05, 2.19, 1.1], [9.39, 7.07, 8.02], [1.09, 1.71, 5.63], [4.53, 7.79, 6.83], [10.44, 3.2, 3.25], [3.8, 2.01, 6.23], [10.21, 0.1, 6.53], [3.0, 1.01, 10.37], [6.2, 1.27, 11.07], [2.87, 5.1, 7.62], [10.94, 9.12, 8.07], [4.59, 3.79, 10.01], [4.61, 5.01, 3.24], [8.54, 1.99, 7.47], [6.3, 9.46, 3.88], [0.45, 1.75, 0.31], [6.91, 3.32, 2.08], [6.81, 6.78, 4.14], [10.02, 2.99, 5.62], [0.71, 6.88, 7.27], [10.59, 10.3, 1.46], [7.88, 9.73, 5.88]], "Si": [[8.64, 6.51, 6.69], [4.82, 0.97, 6.93], [10.91, 7.54, 8.34], [10.83, 10.03, 3.03], [2.54, 2.3, 5.24], [7.91, 4.88, 9.93]], "Ta": [[7.79, 2.26, 0.6], [8.62, 6.79, 1.19], [10.43, 11.14, 11.06], [9.7, 4.6, 4.39], [1.47, 5.4, 6.36], [7.97, 8.55, 4.36], [1.35, 1.72, 9.6], [6.56, 5.24, 3.14], [4.65, 1.92, 10.33], [2.72, 5.22, 3.43], [9.86, 3.32, 7.66], [8.07, 0.21, 6.8], [0.06, 3.32, 1.47], [10.57, 1.22, 5.1], [0.85, 6.87, 0.37], [3.99, 1.0, 2.47], [5.77, 7.12, 8.19], [3.38, 9.15, 6.14], [6.05, 9.32, 2.01], [3.22, 5.0, 9.49], [1.14, 10.32, 7.75], [7.71, 9.45, 10.05], [2.59, 8.83, 2.45], [7.22, 2.03, 3.65]]}}, "density": {"method": "The volume that VASP's r²SCAN+rVV10 gave after the learned potential's quench.", "known_error": "It was 4% from the measured density (root mean square) in 45 oxide glasses and dense films.", "g_per_cm3": 6.63}, "thermal_conductivity": {"method": "Calculated by the harmonic theory of Allen and Feldman, in r²SCAN+rVV10 without spin, by our plane-wave PAW DFT code. That relaxed the cell's atoms again at its volume, to 0.003 eV/Å, and found its force constants by perturbation theory, at 500 eV and Γ. They were interpolated to 4×4×4 wavevectors, with the long-ranged forces of the Born charges. A mode's diffusivity sums its couplings to the others by the heat flux, and we gave that sum's delta function a Gaussian's standard deviation of 1.1 meV, which is four spacings of the lower half of the modes. The modes have Bose–Einstein statistics, and the structure is frozen at every temperature. Anharmonicity, the long free paths of sound waves, any electrons' heat and a film's interfaces are left out.", "known_error": "It usually reads low, and it failed its check on films. For about 55 bulk oxide glasses at room temperature, it gave a median 0.8 of the measured value, and 0.65 to 1.1 for eight in ten. About a quarter of those were measured as diffusivities, which we multiplied by our own heat capacities. For 19 oxide and nitride films the median was 0.8 too, but that range was 0.5 to 1.6, and it predicted the changes between one laboratory's films no better than assuming none. In–Zn and In–Ga–Zn oxides read 0.45 to 0.75, and no oxide of Hf or Zr could be checked. Other temperatures are nearly unchecked, and the cold values can be much lower still, as Si₃N₄'s was at 100 K.", "at_300_k_w_per_m_k": 0.666, "along_x_y_and_z_at_300_k_w_per_m_k": [0.676, 0.621, 0.7], "by_temperature_w_per_m_k": {"100 K": 0.358, "150 K": 0.474, "200 K": 0.557, "250 K": 0.618, "300 K": 0.666, "400 K": 0.73, "500 K": 0.77, "600 K": 0.796}}, "dielectric_response": {"method": "Perturbation theory in r²SCAN+rVV10 by our DFT code, on a shifted 2×2×2 mesh, with the ions' part from the harmonic modes at Γ. One soft mode can dominate that part in a cell.", "known_error": "These weren't themselves checked against measurements. In 356 oxide cells both constants were a median 2% above those of a method in VASP, whose static constant erred by about 25% against measured oxides. That one was 1.6 to 1.8 times too high for five of nine films with much La or Zr, and only 0.4 to 0.6 of the four highest measured constants, those of Nb₂O₅, SrTa₂O₆, LaLuO₃ and a bismuth borate.", "electronic_dielectric_constant": 3.91, "static_dielectric_constant": 17.1, "mean_born_charges_e": {"O": -2.38, "Si": 4.16, "Ta": 6.09}}, "run_times": ["r²SCAN+rVV10 relaxation, perturbation theory with a field and Allen–Feldman sums in our DFT code (102 atoms): 590 s on 16 vCPUs (AMD EPYC)."]}